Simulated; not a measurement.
{"formula": "CuInS2", "space_group": "I-42d", "property": "sound speeds, the Debye temperature, and rough estimates of the thermal conductivity", "method": {"name": "Christoffel's equation for sound, starting from the crystal as relaxed in LDA", "program": "dft", "run_in": "LDA", "by_quantity": ["Debye temperature, longitudinal speed of sound, transverse speed of sound: LDA, from the elastic constants"], "in_general": "The elastic constants, from strained cells in the ground state's own method, give the speeds and the Debye temperature. Cahill's model gives the conductivity of a glass, and Slack's formula a rough one for the crystal, with no scattering calculated and the anharmonicity guessed from Poisson's ratio. In our test on 51 measured crystals, with r²SCAN's elastic constants, Slack's was typically off by a factor of 2.6, either way. The ground state's own program gives the stresses. Our own scripts fit the elastic constants to them, and apply the published formulas."}, "structure": {"cell": {"a": 5.427, "c": 10.927}, "sites": [["Cu", "4a", 0, 0, 0], ["In", "4b", 0, 0, 0.5], ["S", "8d", 0.2156, 0.25, 0.125]], "relaxed_in": "LDA", "starting_structure": "a measured one from the Crystallography Open Database"}, "values": {"longitudinal_sound_speed_of_a_polycrystal_in_km/s": 4.94, "shear_sound_speed_of_a_polycrystal_in_km/s": 2.39, "Debye_mean_of_the_sound_speeds_in_km/s": 2.66, "highest_sound_speed_in_any_direction_in_km/s": 5.26, "lowest_sound_speed_in_any_direction_in_km/s": 1.83, "acoustic_impedance_of_a_polycrystal_in_MRayl": 24.7, "Debye_temperature_from_the_elastic_constants_in_K": 291, "least_lattice_thermal_conductivity_at_300_K_by_Cahill's_model_in_W/(m_K)": 0.68, "lattice_thermal_conductivity_at_300_K_by_Slack's_formula_in_W/(m_K)": null}, "notes_on_the_results": {"notes": ["Sound, from the elastic constants by the DFT code's LDA: in a polycrystal 4.94 km/s lengthwise and 2.39 in shear, from a bulk modulus of 83.8 GPa, a shear modulus of 28.7 GPa and a density of 5.01 g/cm³. Its acoustic impedance is 24.7 MRayl.", "The three waves' speeds in km/s are 4.60, 2.89 and 2.81 along a; 4.62, 2.89 and 2.89 along c. Over all directions they range from 1.83 to 5.26.", "Debye temperature: 291 K, from a mean speed of 2.66 km/s, which is over the single crystal's directions and weights the slowest waves most.", "Cahill's model gives 0.68 W/(m K) at 300 K for the conductivity that its lattice would have as a glass, which is roughly the least that it could have.", "In LDA it is a metal, whose electrons carry and scatter heat, so Slack's estimate is left out."]}, "run_times": {"this_calculation": ["LDA relaxation in a fixed cell for the elastic constants, 4 runs (8 atoms, 13×13×13 k-mesh): from 49 s (6 steps) to 2.7 min (5 steps) on 16 vCPUs, summing to 5.8 min."]}}